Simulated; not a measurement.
{"formula": "Y2AuTe", "space_group": "Cmcm", "property": "plasma frequency and Fermi velocity", "method": {"name": "r²SCAN+rVV10", "program": "The DFT code and BoltzTraP2 26.3.1", "known_error": "In our tests on 28 metals, its plasma frequencies missed the measured ones by 13% in the median and were mostly too high, most of all in the magnets Fe and FeSn, at 1.7 and 2.6 times the measured."}, "notes": ["BoltzTraP2 interpolated the bands from 3184 irreducible k-points. The sums over the Fermi surface are at 300 K, without spin–orbit coupling. The plasma frequency is Drude's, unscreened. All electrons are taken to have one mean free path λ, which isn't calculated. Correlations that make electrons heavier are left out."], "structure": {"cell": {"a": 4.046, "b": 23.439, "c": 4.452}, "sites": [["Y", "4c", 0, 0.0598, 0.25], ["Y", "4c", 0, 0.3324, 0.25], ["Au", "4c", 0, 0.457, 0.25], ["Te", "4c", 0, 0.1944, 0.25]], "relaxed_in": "r²SCAN+rVV10", "starting_structure": "a calculated one from the Alexandria database"}, "values": {"plasma_frequency_eV": 2.77, "rms_fermi_velocity_1e5_m_per_s": 3.95, "resistivity_times_mean_free_path_1e-16_ohm_m2": 27.3, "lowest_plasma_frequency_eV": 1.33, "highest_plasma_frequency_eV": 4.03, "resistivity_times_mean_free_path_along_best_axis_1e-16_ohm_m2": 13.4, "resistivity_times_mean_free_path_along_worst_axis_1e-16_ohm_m2": 96.0}, "ground_state": {"method": "r²SCAN+rVV10", "program": "dft", "energy_above_hull_meV_per_atom": 25, "magnetic_order": "none"}, "notes_on_the_results": {"notes": ["The plasma frequency is 4.03 eV along a, 2.23 along c and 1.33 along b, with a root mean square of 2.77. On their own k-mesh, these sums have 0.50 states per eV and atom at the Fermi level.", "The resistivity times λ is 13.4 × 10⁻¹⁶ Ω m² along a, 39.8 along c and 96.0 along b, with a harmonic mean of 27.3."]}, "run_times": {"this_property": ["r²SCAN+rVV10 single point with band energies, 10 runs (8 atoms, 200 k-points): from 9 s (bands at 85 k-points) to 44 s (bands at 1,592 k-points) on 16 vCPUs (AMD EPYC), summing to 3.9 min.", "BoltzTraP2, band interpolation and Boltzmann transport, 4 runs (8 atoms, 6 bands): from 4 s (85 irreducible k-points) to 12 s (1,224 irreducible k-points) on 4 vCPUs (AMD EPYC), summing to 26 s.", "BoltzTraP2, band interpolation and Boltzmann transport (8 atoms, 6 bands, 3,184 irreducible k-points): 1.7 min on 32 vCPUs (AMD EPYC).", "Together these used 2.0 vCPU-hours."]}}